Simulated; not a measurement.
{"formula": "RaC2O4·H2O", "space_group": "C2/m", "property": "refractive index and optical absorption", "method": {"name": "r²SCAN by independent particles, moved to HSE06's gap, without excitons, local fields, phonons or spin–orbit coupling", "program": "dft", "known_error": "In our tests on 54 crystals with direct gaps over 1.2 eV, it missed the refractive index measured below the gap by 3% on average, while Abbe numbers were about a quarter too high, and absorption near the edge was often only half the measured."}, "notes": ["Local fields, which are strong in a molecule or a molecular ion, would lower the index most along its bonds, and can halve the birefringence, though they hardly changed a carbonate's.", "Coordinates of k are in the reciprocal axes of the conventional cell.", "The remaining notes are on the crystal's structure and ground state.", "Nearly all the compounds of Ra from which the hull is built are copies of like elements' compounds, so a missing competing phase is likelier than usual.", "The gap in r²SCAN is typically 20 to 30% too narrow, by our tests."], "structure": {"cell": {"a": 10.464, "b": 8.018, "c": 7.049, "beta": 122.44}, "sites": [["Ra", "4i", 0.217, 0, 0.3177], ["H", "8j", 0.0484, 0.3989, 0.8296], ["C", "8j", 0.1365, 0.0981, 0.7617], ["O", "4i", 0.4755, 0, 0.2607], ["O", "8j", 0.0883, 0.167, 0.8719], ["O", "8j", 0.1823, 0.1686, 0.6505]], "relaxed_in": "r²SCAN", "starting_structure": "a guess, made by putting other elements into another crystal's structure, with its cell estimated from like compounds, by learned potentials and a fit to DFT's volumes"}, "values": {"refractive_index_at_long_wavelengths": 1.63, "electronic_permittivity": 2.67, "refractive_index_at_589_nm": 1.65, "refractive_index_at_589_nm_by_polarisation": {"at 53° from a": 1.52, "along b": 1.64, "at 21° from c": 1.79}, "birefringence_at_long_wavelengths": 0.252, "birefringence_at_589_nm": 0.268, "abbe_number": 56, "onset_of_direct_absorption_at_1_per_μm_eV": 5.2, "onset_above_band_gap_eV": 0.29, "onset_of_direct_absorption_at_10_per_μm_eV": 6.57, "direct_absorption_at_589_nm_per_μm": 0, "efficiency_of_an_ideal_solar_cell_0.5_μm_thick_by_direct_absorption_percent": 0.0}, "ground_state": {"method": "r²SCAN", "program": "dft", "energy_above_hull_meV_per_atom": 44, "magnetic_order": "none"}, "notes_on_the_results": {"notes": ["Every transition is moved up by 1.30 eV, which makes the least direct gap 5.07 eV, as in HSE06. The band gap in HSE06 is 4.92 eV, and without phonons nothing is absorbed between the two.", "The transition across r²SCAN's least direct gap, at a point near k = (1, 0.29, −0.5), is weak: its Kane energy 2|p|²/m is 0.01 eV, as a mean over polarisations. The first transition at that point whose mean Kane energy is 1 eV or more lies 1.68 eV higher.", "Some polarisation reaches 1 per μm at 5.18 eV, and at 5.54 eV all of them do, a spread of 0.36 eV. The first polarisation lies along b and the last at 4° from a, 90° apart. In between, the strongest absorption falls back to 1.2 per μm, at 5.45 eV.", "Up to 12 eV, the mean ε₂, smoothed by 0.1 eV, has 5 peaks, of which the lowest in energy and the most prominent are 0.16 at 5.6 eV, 3.7 at 6.9 eV, 3.3 at 10.1 eV and 2.2 at 11.4 eV.", "The onsets share the error of HSE06's gap. In our tests on crystals other than halides to which it gave 4 to 6 eV, HSE06 missed 14 measured band gaps by 0.4 eV on average, nearly always too narrow, and 28 edges of absorption by as much, either way."]}, "run_times": {"this_property": ["HSE06 single point with band energies (20 atoms, 3×3×3 k-mesh, bands at 6 k-points): 29 s on 16 vCPUs (Intel Xeon).", "r²SCAN single point with independent-particle optics, 2 runs (20 atoms, 75 k-points): 27 s (1 k-point for the optics, 44 empty bands) and 8.0 min (66 empty bands, k·p interpolation between the k-points) on 4 vCPUs (Intel Xeon).", "Together these used 41 vCPU-minutes."]}}